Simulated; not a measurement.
{"formula": "Sr2DyRuO6", "space_group": "P2_1/c", "property": "relaxed structure and formation energy", "method": {"name": "r²SCAN", "program": "our DFT code", "known_error": "On compounds of trivalent lanthanides with 4f in the core in our tests, it missed measured volumes by 1.5% and five formation enthalpies by 0.1 eV per atom on average. Its competing phases and elements may have used any of our builds. Put on one zero, their energies agreed within 0.13 meV per atom in nine of ten, but about one magnetic run in fifty ended in another state."}, "notes": ["A learned potential took the relaxation's first steps, and DFT finished it. No distortion of lower symmetry was looked for, except any that an order of spins or orbitals brings, so the crystal may be unstable against one.", "The hull is built from a list of measured and predicted phases of these elements, in the same method. Most of those were relaxed by a learned potential and then loosely by DFT, which in a few left the potential's cell as it was.", "A label such as O1 counts that element's sites, in the structure's order.", "Our list of phases has no other structure of this formula, so none was compared.", "Dy is calculated as trivalent, with its 4f electrons held in the core, so their moment and levels are left out. Its PAW file is pslibrary's, regenerated with an added f projector that was set by agreement with VASP.", "Holding 4f in the core leaves false steps in formation energy from one lanthanide to the next. In our tests against measurement, and relative to La₂O₃, the sesquioxides in plain r²SCAN are bound too weakly by 0.4 eV for each Pr, 0.25 for Nd and 0.1 for Sm, and too strongly by up to 0.1 for Tb to Er and 0.2 for Tm. Gd's and Lu's, with 4f in the valence, are 0.15 and 0.2 too weak on that scale. The steps are smaller in alloys. The energy above the hull mostly cancels these steps. A frozen 4f shell overstates the lanthanides' contraction. In our r²SCAN tests against measured cells, insulators' volumes were typically 2% too large with Pr or Nd and 1 to 2% too small with Dy to Tm, against 0.5% too large with Y, La or Lu.", "The calculation leaves out spin–orbit coupling, which is strong on Ru, and can change or remove the moments, and with them the order and any gap.", "r²SCAN can choose the wrong magnetic order, or give one to a crystal that really has none."], "caution": "Some of these results are doubtful; see the notes after them.", "structure": {"cell": {"a": 5.767, "b": 5.808, "c": 9.972, "beta": 124.99}, "sites": [["Sr", "4e", 0.2583, 0.0336, 0.7508], ["Dy", "2a", 0, 0, 0], ["Ru", "2d", 0.5, 0, 0.5], ["O", "4e", 0.1945, 0.0174, 0.2667], ["O", "4e", 0.2693, 0.6998, 0.0375], ["O", "4e", 0.3423, 0.2301, 0.0392]], "relaxed_in": "r²SCAN", "before_relaxation": {"source": "a calculated one from the Materials Project", "space_group": "P2_1/c", "cell": {"a": 5.846, "b": 5.854, "c": 10.097, "beta": 125.11}, "sites": [["Sr", "4e", 0.2572, 0.0316, 0.7514], ["Dy", "2a", 0, 0, 0], ["Ru", "2d", 0.5, 0, 0.5], ["O", "4e", 0.1913, 0.0178, 0.2657], ["O", "4e", 0.2703, 0.7007, 0.039], ["O", "4e", 0.3422, 0.2276, 0.0393]]}}, "values": {"formation_energy_eV_per_atom": -2.743, "energy_above_hull_meV_per_atom": 0, "band_gap_eV": 1.1, "gap_is_direct": false, "least_direct_gap_eV": 1.28, "density_g_per_cm3": 6.49, "volume_Å3_per_atom": 13.68, "magnetic_order_without_4f_moments": "antiferromagnetic", "kind_of_order_is_decided_in_this_method": true, "net_moment_without_4f_moments_μB_per_formula_unit": 0.0, "dimensions_of_bonding": 3, "is_polar": false, "nearest_neighbours_Å": {"Ru–O": 1.96, "Dy–O": 2.22, "Sr–O": 2.53}, "neighbours": {"Sr": "10 O at 2.53 to 3.27 Å [2 more O at 3.42 to 3.46 Å]", "Dy": "6 O (4 at 2.22 and 2 at 2.23 Å) [DyO₆ octahedron]", "Ru": "6 O at 1.96 Å [RuO₆ octahedron]", "O1": "1 Ru at 1.96 Å, 1 Dy at 2.22 Å and 4 Sr (2 at 2.53 to 2.65 and 2 at 3.24 to 3.27 Å)", "O2": "1 Ru at 1.96 Å, 1 Dy at 2.22 Å and 3 Sr (1 at 2.55, 1 at 2.77 and 1 at 2.90 Å)", "O3": "1 Ru at 1.96 Å, 1 Dy at 2.23 Å and 3 Sr (1 at 2.55, 1 at 2.78 and 1 at 2.87 Å)"}, "shortest_distances_of_other_pairs_Å": {"Sr–Ru": 3.39, "Sr–Dy": 3.4}, "lowest_mixture_of_other_formulas": [{"formula": "Sr4Ru2O9", "space_group": "P321", "share_of_atoms": 0.75, "formation_energy_eV_per_atom": -2.319, "structure_is_from": "the Materials Project"}, {"formula": "Dy2O3", "space_group": "Ia-3", "share_of_atoms": 0.25, "formation_energy_eV_per_atom": -3.911, "structure_is_from": "the Materials Project"}], "energy_above_that_mixture_meV_per_atom": -26}, "measured": ["The measured magnetic order is antiferromagnetic, with both Dy and Ru ordered, at 3.5 K, by neutron diffraction, on a powder (Adroja et al., arXiv:1907.12423, 2019). The calculation holds the 4f electrons of Dy in the core, and so leaves out their moments. Where those moments order, they can change the other spins' order too, so the calculated order may be one that the real crystal has only when it is warmer.", "The measured ordered moment of its Dy atoms is 4.92 ± 0.1 μB, at a low temperature, by neutron diffraction, on a powder (Adroja et al., arXiv:1907.12423, 2019). The calculation holds the 4f electrons of Dy in the core, and so leaves out their moments.", "The measured ordered moment of its Ru atoms is 1.94 μB, at a low temperature, by neutron diffraction, on a powder (Adroja et al., arXiv:1907.12423, 2019).", "The measured Néel temperature of its Ru atoms is 39.5 K, the upper of two transitions, by heat capacity, on a polycrystal (Adroja et al., arXiv:1907.12423, 2019).", "A real order can be non-collinear, or repeat over a longer distance than any of the few arrangements that are calculated.", "An ordered moment that is measured by neutrons includes the orbital part, and in an antiferromagnet is lowered by zero-point fluctuations of the spins, while a calculated one is the spin within a sphere."], "notes_on_the_results": {"notes": ["Through its 10 O, Sr shares faces with 2 Sr, 2 Dy and 2 Ru, edges with 4 Sr, 2 Dy and 2 Ru, and corners with 8 Sr. Through its 6 O, Dy shares faces with 4 Sr, edges with 4 Sr, and corners with 6 Ru. Through its 6 O, Ru shares faces with 4 Sr, edges with 4 Sr, and corners with 6 Dy.", "The formation energy is relative to fcc Sr (ferromagnetic in r²SCAN, unlike the real metal; the moments lower that metal by about 8 meV per Sr atom), hcp Dy (taken without spin, though weak 5d moments would lower that metal by about 20 meV per atom in r²SCAN with 4f frozen), hcp Ru and O₂ molecules.", "The relaxed crystal is itself among the listed phases, one from the Materials Project, and the Materials Project or the COD lists a sample in its space group.", "The band gap is indirect, from the zone-boundary point k = (0.5, 0.5, 0) to the zone-boundary point k = (0, 0, 0.5). The least direct gap lies at the zone-boundary point k = (0, 0, 0.5). Here k is in the reciprocal axes of the conventional cell.", "Without a U, the gap in r²SCAN of a compound with moments on an open d shell can be several times too narrow."]}, "run_times": {"relaxation_and_ground_state": ["The learned potential PET-OMat, first guess at the structure, which DFT may not use (20 atoms): 10 s on 4 vCPUs (AMD EPYC).", "Our DFT code, r²SCAN single point, 7 runs: from 13 s (20 atoms, 72 k-points, light settings) to 79 s (40 atoms, 32 k-points, spin-polarised, light settings) on 4 vCPUs, summing to 5.0 min.", "Our DFT code, r²SCAN single point, 7 runs (spin-polarised): from 10 s (20 atoms, 72 k-points, light settings) to 44 s (40 atoms, 32 k-points, light settings) on 16 vCPUs, summing to 3.0 min.", "Our DFT code, r²SCAN relaxation (20 atoms, 72 k-points, spin-polarised, 4 steps): 36 s on 4 vCPUs (Intel Xeon 6975P-C).", "Our DFT code, r²SCAN single point with band energies (20 atoms, 150 k-points, bands at 147 k-points, spin-polarised): 36 s on 16 vCPUs (AMD EPYC).", "Our DFT code, r²SCAN single point with band energies (20 atoms, 150 k-points, bands at 29 k-points, spin-polarised): 3.4 min on 4 vCPUs (AMD EPYC 7R43).", "Together these used 94 vCPU-minutes."]}}